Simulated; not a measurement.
{"formula": "Cs2TiO(P2O7)", "space_group": "Pnma", "property": "effective masses", "method": {"name": "r²SCAN without spin–orbit coupling or phonons, as the bare bands' conductivity masses, averaged over each edge's carriers at 300 K", "program": "The DFT code and BoltzTraP2 26.3.1"}, "notes": ["A carrier's mass is the harmonic mean over directions.", "The distance to the next band is the least at one k-point, among the states within 0.1 eV of the edge.", "A density-of-states mass gives the effective density of states at 300 K, and can lie under the conductivity mass where a band isn't parabolic.", "Values are capped at 50 mₑ. A heavier mass is only rough, and the interpolation's noise can make it far too light.", "Coordinates of k are in the reciprocal axes of the conventional cell.", "The remaining notes are on the crystal's structure and ground state.", "In a wide-gap oxide of Ti, V, Nb, Ta, Mo or W, the gap in r²SCAN is typically 0 to 15% below the measured edge of absorption, by our tests."], "caution": "Some of these results are doubtful; see the notes after them.", "values": {"electron_mass_mₑ": 10, "electron_masses_by_direction_mₑ": {"along c": 6.7, "along b": 8.1, "along a": "over 50"}, "electron_density_of_states_mass_mₑ": 7.8, "effective_density_of_conduction_states_at_300_K_per_cm3": 5.5e+20, "conduction_bottom_at": "Γ", "distance_to_the_next_conduction_band_eV": 0.0, "hole_mass_mₑ": 7.5, "hole_masses_by_direction_mₑ": {"along b": 2.7, "along c": "over 50", "along a": "over 50"}, "hole_density_of_states_mass_mₑ": 17, "effective_density_of_valence_states_at_300_K_per_cm3": 1.8e+21, "valence_top_at": "zone-boundary point k = (0, 0.5, 0.5)", "distance_to_the_next_valence_band_eV": 0.0}, "structure": {"cell": {"a": 13.484, "b": 7.284, "c": 9.622}, "sites": [["Cs", "4c", 0.0907, 0.25, 0.126], ["Cs", "4c", 0.3963, 0.25, 0.9074], ["Ti", "4c", 0.2899, 0.25, 0.4786], ["P", "8d", 0.1555, 0.0472, 0.7247], ["O", "4c", 0.1548, 0.25, 0.7947], ["O", "4c", 0.4033, 0.25, 0.5423], ["O", "8d", 0.0525, 0.517, 0.6997], ["O", "8d", 0.2161, 0.5624, 0.8308], ["O", "8d", 0.2173, 0.0649, 0.5913]], "relaxed_in": "r²SCAN", "starting_structure": "a calculated one from the Materials Project"}, "ground_state": {"method": "r²SCAN", "program": "dft", "energy_above_hull_meV_per_atom": 8, "magnetic_order": "none"}, "notes_on_the_results": {"notes": ["Electrons, whose edge lies at Γ: 6.73 mₑ along c, 8.07 along b and 70 along a, with a harmonic mean of 10.5. Their density-of-states mass, with all bands and valleys, is 7.82 mₑ. At the edge's own wavevector, the next band lies 0.03 eV higher. Among the states within 0.1 eV of the edge, that vertical distance falls to zero.", "Holes, whose edge lies at the zone-boundary point k = (0, 0.5, 0.5): 2.68 mₑ along b, 66 along c and 70 along a, with a harmonic mean of 7.45. Their density-of-states mass, with all bands and valleys, is 17.0 mₑ. Two bands meet at the edge, to within 5 meV."], "on_the_method": {"known_error": "We have no test on bands as narrow as its electrons' and holes', whose masses depend strongly on the functional, and whose real carriers often hop as small polarons."}}, "run_times": {"this_property": ["r²SCAN single point with band energies, 5 runs (52 atoms, 12 k-points): from 15 s (bands at 20 k-points) to 2.5 min (bands at 320 k-points) on 16 vCPUs, summing to 6.8 min.", "BoltzTraP2, band interpolation and Boltzmann transport (52 atoms, 16 bands, 200 irreducible k-points): 4 s on 4 vCPUs (AMD EPYC).", "Together these used 1.8 vCPU-hours."]}}